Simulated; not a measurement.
{"formula": "LaB2C2", "space_group": "I4/mcm", "property": "electric field gradients and quadrupole couplings", "method": {"name": "r²SCAN", "program": "dft", "known_error": "In our tests on 74 crystals, 83 quadrupole couplings of various elements lay typically 10% from the measured ones, and within 25% four times in five, though small ones can be far off."}, "notes": ["The gradients are for atoms at rest. Vzz is the tensor's principal value of largest size. A coupling is the size of eQVzz/h, for the isotope's tabulated quadrupole moment Q (Stone, IAEA, INDC(NDS)-0833, 2021)."], "caution": "Some of these results are doubtful; see the notes after them.", "structure": {"cell": {"a": 5.388, "c": 8.008}, "sites": [["La", "4a", 0, 0, 0.25], ["B", "8h", 0.1378, 0.6378, 0], ["C", "8h", 0.3389, 0.8389, 0]], "relaxed_in": "r²SCAN", "starting_structure": "a calculated one from the Alexandria database"}, "values": {"sites": {"La": {"Vzz_1e21_V_per_m2": -6.79, "asymmetry": 0.0, "isotope": "139La", "quadrupole_coupling_size_MHz": 33.8, "highest_NQR_line_MHz": 7.25}, "B": {"Vzz_1e21_V_per_m2": 1.5, "asymmetry": 0.24, "Vzz_axis": "along c", "isotope": "11B", "quadrupole_coupling_size_MHz": 1.48, "highest_NQR_line_MHz": 0.745}, "C": {"Vzz_1e21_V_per_m2": 2.12, "asymmetry": 0.06}}}, "ground_state": {"method": "r²SCAN", "program": "dft", "energy_above_hull_meV_per_atom": 0, "magnetic_order": "none"}, "notes_on_the_results": {"notes": ["By Löwdin's projections, B's p orbital along the axis of Vzz holds 0.75 electrons, and the two across it 0.80 each on average. These counts move charge from anions to cations, so they compare only between sites with like neighbours, and to about 0.03 electron. In our tests an imbalance of under 0.2 electron followed the gradient poorly.", "At La and C, a coarser mesh of k-points may change the gradient by up to a quarter, or by 0.04 × 10²¹ V/m² where it is small."]}, "run_times": {"this_property": ["r²SCAN single point with electric field gradients (10 atoms, 15×15×15 k-mesh): 7 s on 16 vCPUs (AMD EPYC).", "r²SCAN single point with electric field gradients (10 atoms, 12×12×12 k-mesh): 14 s on 4 vCPUs (AMD EPYC).", "r²SCAN single point (10 atoms, 9×9×9 k-mesh): 8 s on 4 vCPUs (AMD EPYC).", "Together these used 3.3 vCPU-minutes."]}}